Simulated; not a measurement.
{"formula": "RuZn", "space_group": "P4/nmm", "property": "Mössbauer parameters", "of": {"nucleus": "99Ru"}, "method": {"name": "r²SCAN", "program": "dft", "known_error": "In our tests its isomer shifts missed 11 measured ones by 0.06 mm/s on average, of a range of 1.9."}, "notes": ["The parameters are for atoms at rest. Velocities are for the γ ray of 89.4 keV. The coupling is eQVzz, for the excited level's tabulated quadrupole moment Q of +231 mb (Stone, IAEA, INDC(NDS)-0833, 2021).", "The isomer shift is against Ru metal, from the density at the nucleus by a straight line that is fitted to the measured shifts of 11 sites. Four of those are complex ions, which we calculated in salts of our own choice. We haven't compared this nucleus's calculated couplings with measured ones."], "structure": {"origin_choice": 2, "cell": {"a": 2.832, "c": 6.733}, "sites": [["Ru", "2c", 0.25, 0.25, 0.1209], ["Zn", "2c", 0.25, 0.25, 0.6258]], "relaxed_in": "r²SCAN", "starting_structure": "a calculated one from the Open Quantum Materials Database"}, "values": {"sites": {"Ru": {"isomer_shift_mm_per_s": -0.17, "quadrupole_coupling_mm_per_s": -0.1, "Vzz_1e21_V_per_m2": -1.32, "asymmetry": 0, "Vzz_axis": "along c"}}}, "ground_state": {"method": "r²SCAN", "program": "dft", "energy_above_hull_meV_per_atom": 44, "magnetic_order": "none"}, "notes_on_the_results": {"notes": ["By Löwdin's projections, Ru's d orbitals hold 7.45 electrons, and dxy + dx²−y² − (dxz + dyz)/2 − dz² is −0.18, with z along the axis of Vzz. These counts move charge from anions to cations, so they compare only between sites with like neighbours, and to about 0.03 electron. A positive imbalance makes Vzz more positive, but uneven p orbitals, which aren't counted, often outweigh it."]}, "run_times": {"this_property": ["r²SCAN single point with electric field gradients (4 atoms, 18,502 k-points): 15 s on 16 vCPUs (AMD EPYC).", "r²SCAN single point with electric field gradients (4 atoms, 7,056 k-points): 24 s on 4 vCPUs (AMD EPYC).", "r²SCAN single point (4 atoms, 3,888 k-points): 23 s on 4 vCPUs (AMD EPYC).", "Together these used 7.1 vCPU-minutes."]}}